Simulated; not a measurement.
{"formula": "CaSiN2", "space_group": "Pbca", "property": "point defect", "of": {"defect": "N on Si's site", "site": ["Si", "8c", 0.2272, 0.5163, 0.812]}, "method": {"name": "HSE06 supercell at one k-point, with the atoms held where r²SCAN left them after a search in PBEsol, and corrected for its size", "program": "VASP 6.6.1, with our DFT code for the band gap and the permittivities, and pydefect 0.10.1 for the correction", "known_error": "This sort of defect wasn't checked systematically, but donors' levels deeper than 0.1 eV were 0.3 eV from measured ones on average, and anion vacancies' 0.5 eV."}, "notes": ["Only the nearest neighbours are listed, so longer bonds may be left out.", "The remaining notes are on the crystal's structure and ground state.", "A real form can lie above another if it is made at high pressure or temperature. DFT can also misrank two forms, as r²SCAN puts rutile above anatase, and hcp Co above bcc.", "The gap in r²SCAN is typically 20 to 30% too narrow, by our tests."], "caution": "Some of these results are doubtful; see the notes after them.", "values": {"host_band_gap_eV": 4.75, "stable_charges": [1, -1, -2, -3], "further_charges_may_be_stable": true, "transition_levels": [{"charges": "+1/-1", "above_valence_band_eV": 1.88, "below_conduction_band_eV": 2.87}, {"charges": "-1/-2", "above_valence_band_eV": 2.48, "below_conduction_band_eV": 2.26}, {"charges": "-2/-3", "above_valence_band_eV": 2.91, "below_conduction_band_eV": 1.84}]}, "structure": {"cell": {"a": 5.121, "b": 10.196, "c": 14.788}, "sites": [["Ca", "8c", 0.1521, 0.2257, 0.1875], ["Ca", "8c", 0.241, 0.509, 0.5651], ["Si", "8c", 0.1837, 0.23, 0.4373], ["Si", "8c", 0.2272, 0.5163, 0.812], ["N", "8c", 0.0949, 0.5232, 0.2156], ["N", "8c", 0.1486, 0.7231, 0.0354], ["N", "8c", 0.1953, 0.5732, 0.4091], ["N", "8c", 0.2234, 0.1799, 0.8382]], "relaxed_in": "r²SCAN", "starting_structure": "a measured one from the Crystallography Open Database"}, "ground_state": {"method": "r²SCAN", "program": "our DFT code", "energy_above_hull_meV_per_atom": 14, "magnetic_order": "none"}, "notes_on_the_results": {"notes": ["Charges from +1 to −3 were calculated, in a supercell of 128 atoms whose images lie 10.2 Å apart. There, at one mean-value k-point, away from Γ, VASP relaxed 23 defect structures with PBEsol, and then, with r²SCAN, the best at each charge that the defect held. A relaxation stops, often at its first step in the second functional, once it is predicted to gain under 4 meV more in the first or 8 meV in the second, and that gain is counted. One that runs out of steps may have up to 50 meV left. The size correction (after Kumagai and Oba) uses a static permittivity of 10.9 to 17.4 by axis. Of two sites it is on the one that is lowest at a charge of +1, by 0.59 eV in PBEsol. Its other charges were started only there, and on another site its levels may differ.", "VASP then ran HSE06 on five of the defect's structures and on the perfect cell, with the atoms held. Those are the states that were stable in r²SCAN or might become so, and the hybrid hasn't tested any other charge. The valence-band top is the perfect cell's highest level, moved by r²SCAN's step from its k-point to the true top, and the gap of 4.7 eV is HSE06's by our DFT code.", "As the Fermi level rises through the gap, the defect's charge seems to go from +1 to −1, then −2, then −3. (+1/−1) lies 1.88 eV above the valence-band top and 2.87 eV below the conduction-band bottom. It takes more than one electron at once, but there the charge 0 lies 0.01 eV higher, so near that a negative U isn't shown. (−1/−2) lies 2.48 eV above the valence-band top and 2.26 eV below the conduction-band bottom. (−2/−3) lies 2.91 eV above the valence-band top and 1.84 eV below the conduction-band bottom.", "Counting from the valence-band top, the study from r²SCAN's energies, in the same gap, has (+1/−1) at 1.82 eV; (−1/−2) at 2.59 eV; (−2/−3) at 3.04 eV.", "At a charge of +1, it has 4 N at 1.48 to 1.53 Å, where Si had 4 N at 1.74 Å. At a charge of −1, it has 2 N at 1.31 to 1.36 Å, where Si had 4 N at 1.74 Å (of which 2 N are now 2.62 to 3.44 Å away), and lies 1.4 Å off the site, and one Ca atom has moved 1.5 Å towards the defect's site. At a charge of −2, with one unpaired electron and 74% of the atoms' spin on two N, it has 2 N at 1.38 to 1.42 Å, where Si had 4 N at 1.74 Å (of which 2 N are now 2.74 to 3.61 Å away), and lies 1.4 Å off the site, and one Ca atom has moved 1.9 Å towards the defect's site. At a charge of −3, it has 2 N at 1.49 Å, where Si had 4 N at 1.74 Å (of which 2 N are now 2.91 to 4.08 Å away), and lies 1.6 Å off the site, and one Ca atom has moved 2.7 Å towards the defect's site.", "At a charge of −1, HSE06 leaves a force of 1.8 eV/Å, net of any in the perfect cell, on an atom, so that state might gain up to some tenths of an eV by relaxing.", "At a charge of −3 at least one starting structure didn't settle, or rearranged the whole cell, and is left out.", "The study in r²SCAN has these doubts, which the hybrid hasn't tested. A separate search, for the crystal's doping limits, found this defect lower, with a formation energy at the valence-band top of 3.72 eV at a charge of +3, 5.38 eV at +2, 11.35 eV at −2, 14.51 eV at −3, 16.82 eV at −4 and 19.97 eV at −5, though perhaps on another site. So a stable charge or a level may be missing or wrong here.", "HSE06 often makes so wide a gap too narrow, by a few tenths of an eV or, in the widest, by over 2 eV, so levels may lie further from one edge or both than is given, and one just inside the true gap may be missed.", "The remaining notes are on the crystal's structure and ground state.", "The crystal lies 14 meV per atom above another structure of this formula, one from our own calculations in space group P2_12_12_1."]}, "run_times": {"this_property": ["Our DFT code, r²SCAN single point (64 atoms, 16 k-points): 15 s on 16 vCPUs (AMD EPYC).", "Our DFT code, HSE06 single point with band energies (64 atoms, 8 k-points, bands at 1 k-point): 3.4 min on 32 vCPUs (AMD EPYC).", "Our DFT code, r²SCAN single point with band energies (64 atoms, 30 k-points, bands at 4 k-points): 25 s on 16 vCPUs (AMD EPYC).", "Our DFT code, r²SCAN DFPT Γ-point phonons, permittivity and Born charges with their ground state (64 atoms, 16 k-points, further k-points of its own for the field's response): 5.7 min on 16 vCPUs (AMD EPYC).", "pydefect, finite-size charge corrections, 29 runs: 2 to 4 s each on 4 vCPUs (AMD EPYC), summing to 93 s.", "Its runs, timed or not, include those on the perfect crystal, and the semilocal search for the defect's structures."]}}